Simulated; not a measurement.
{"formula": "Sc3MgO", "space_group": "Cm", "property": "Bader charges", "method": {"name": "r²SCAN, with Bader's analysis of the density", "program": "our DFT code", "known_error": "In our tests on over 100 crystals, our DFT code's and VASP's mean charges of an element differed by 0.01 e in the median, and by about 0.3 e at most, in perchlorates, where our DFT code's match a calculation with all the electrons."}, "notes": ["Sites are numbered by element in the order of the structure's list, and are given only where an element's atoms differ by 0.05 e or more.", "A Bader charge is not an oxidation state: in a salt it's usually smaller, and in an alloy it also counts how the atoms share the space.", "Our own script averages the atoms' charges, and gives any maximum of the density on a bond between two like atoms of a non-metal or metalloid to those atoms.", "Electrons between the atoms, as in an electride, count as an atom's unless the density has a maximum there."], "values": {"mean_charges_e": {"Sc": 0.7, "Mg": -0.26, "O": -1.62}, "charges_of_unlike_sites_e": {"Sc1": 0.11, "Sc2": 0.48, "Sc3": 1.03, "Sc4": 0.77, "Mg1": -0.22, "Mg2": -0.31}, "mean_basin_volumes_Å3": {"Sc": 18.6, "Mg": 22.0, "O": 13.0}, "electrons_outside_the_atoms_per_formula_unit": 0.2}, "structure": {"cell": {"a": 11.075, "b": 6.391, "c": 5.565, "beta": 110.06}, "sites": [["Sc", "2a", 0, 0, 0], ["Sc", "2a", 0.2572, 0, 0.5467], ["Sc", "4b", 0.0035, 0.2358, 0.4993], ["Sc", "4b", 0.2499, 0.2462, 0.0195], ["Mg", "2a", 0.5034, 0, 0.0073], ["Mg", "2a", 0.7485, 0, 0.5108], ["O", "2a", 0.1273, 0, 0.7744], ["O", "2a", 0.8742, 0, 0.2215]], "relaxed_in": "r²SCAN", "starting_structure": "a calculated one from the Alexandria database"}, "ground_state": {"method": "r²SCAN", "program": "our DFT code", "energy_above_hull_meV_per_atom": 81, "magnetic_order": "none"}, "notes_on_the_results": {"notes": ["The density has maxima away from the nuclei, whose 0.20 electrons per formula unit belong to no atom.", "The remaining notes are on the crystal's structure and ground state.", "The crystal lies 81 meV per atom above another structure of this formula, one from OQMD in space group Pm-3m."]}, "run_times": {"this_property": ["Our DFT code, r²SCAN single point with Bader charges (10 atoms, 512 k-points): 12 s on 16 vCPUs (AMD EPYC)."]}}